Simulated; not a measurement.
{"formula": "Y5Mg3", "space_group": "P4/mmm", "property": "Bader charges", "method": {"name": "r²SCAN, with Bader's analysis of the density", "program": "our DFT code", "known_error": "In our tests on over 100 crystals, our DFT code's and VASP's mean charges of an element differed by 0.01 e in the median, and by about 0.3 e at most, in perchlorates, where our DFT code's match a calculation with all the electrons."}, "notes": ["Sites are numbered by element in the order of the structure's list, and are given only where an element's atoms differ by 0.05 e or more.", "A Bader charge is not an oxidation state: in a salt it's usually smaller, and in an alloy it also counts how the atoms share the space.", "Our own script averages the atoms' charges, and gives any maximum of the density on a bond between two like atoms of a non-metal or metalloid to those atoms.", "Electrons between the atoms, as in an electride, count as an atom's unless the density has a maximum there.", "The remaining notes are on the crystal's structure and ground state.", "r²SCAN can give a metal moments that are too large, or that the real one lacks, and can choose the wrong order."], "caution": "The crystal's structure or ground state is in some doubt; see the notes after the results.", "values": {"mean_charges_e": {"Y": 0.7, "Mg": -1.0}, "charges_of_unlike_sites_e": {"Y1": 0.95, "Y2": 0.62, "Y3": 0.65}, "mean_basin_volumes_Å3": {"Y": 26.8, "Mg": 32.1}, "electrons_outside_the_atoms_per_formula_unit": 0.5}, "structure": {"cell": {"a": 3.776, "c": 16.499}, "sites": [["Y", "1a", 0, 0, 0], ["Y", "2g", 0, 0, 0.2373], ["Y", "2h", 0.5, 0.5, 0.3816], ["Mg", "1b", 0, 0, 0.5], ["Mg", "2h", 0.5, 0.5, 0.1171]], "relaxed_in": "r²SCAN", "starting_structure": "a calculated one from the Alexandria database"}, "ground_state": {"method": "r²SCAN", "program": "our DFT code", "energy_above_hull_meV_per_atom": 9, "magnetic_order": "antiferromagnetic", "kind_of_order_is_decided_in_this_method": false}, "notes_on_the_results": {"notes": ["The density has maxima away from the nuclei, whose 0.50 electrons per formula unit belong to no atom.", "The basins leave out 2% of the cell, where the density is under 0.001 electrons per bohr³ or belongs to no atom.", "The remaining notes are on the crystal's structure and ground state.", "The magnetic order is undecided, since the lowest states are too close to rank with confidence."]}, "run_times": {"this_property": ["Our DFT code, r²SCAN single point with Bader charges (16 atoms, 196 k-points, spin-polarised): 75 s on 16 vCPUs (AMD EPYC)."]}}